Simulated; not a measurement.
{"formula": "Fe2VGe", "space_group": "Fm-3m", "property": "magnetocrystalline anisotropy and orbital moments", "method": {"name": "r²SCAN with spin–orbit coupling, in the projected form, by second variation, summed by tetrahedra", "program": "dft", "known_error": "On 20 ferromagnetic metals in our tests, given their measured structures and orders, it had the measured easy direction for 16 and the anisotropy constant within a factor of two for 10, but another order can reverse its sign. r²SCAN has no unique form for spins that can tilt. On 60 random magnets with small cells, in the DFT code but with smearing, older PAW data and coarser k-meshes, the spin–orbit part in its multicollinear form, which we trust less, differed from the projected form's by a median of 21%, and had the other sign for 6. In the projected form, second variation came within 10% of self-consistent runs for 56 of the 58 of those that had both."}, "notes": ["The anisotropy is for 0 K, and includes the dipolar energy. We haven't tested the orbital moments against measurements.", "The remaining notes are on the crystal's structure and ground state.", "r²SCAN puts the magnetic metals Cr, Fe and Co too low in energy beside many of their compounds, so one that has been made can seem unstable, most of all where that element is among its competing phases.", "r²SCAN can give a metal moments that are too large, or that the real one lacks, and can choose the wrong order."], "caution": "The crystal's structure or ground state is in some doubt; see the notes after the results.", "values": {"anisotropy_constant_MJ_per_m3": -0.71, "anisotropy_energy_meV_per_magnetic_atom": -0.11, "easy_plane_at_right_angles_to": "c", "direction_is_clear_of_the_k_point_error": true, "orbital_moments_μB": {"spins along c": {"Fe": 0.035}, "spins along a": {"Fe": 0.034}}}, "structure": {"cell": {"a": 5.75}, "sites": [["Fe", "8c", 0.25, 0.25, 0.25], ["V", "4a", 0, 0, 0], ["Ge", "4b", 0.5, 0.5, 0.5]], "relaxed_in": "r²SCAN", "starting_structure": "a calculated one from the Open Quantum Materials Database"}, "ground_state": {"method": "r²SCAN", "program": "dft", "energy_above_hull_meV_per_atom": 62, "magnetic_order": "antiferromagnetic"}, "notes_on_the_results": {"notes": ["In the calculated order, spins are opposed in 1/3 of the Fe–Fe pairs at 2.87 Å and in 2/3 at 4.07 Å. The real crystal's pattern can be another.", "Spin–orbit coupling is added to the collinear state by second variation. In r²SCAN the spin moments within atomic spheres are Fe ±1.81 μB.", "The spins lie in the plane at right angles to c. Along c they cost 0.105 meV per magnetic atom more, so K = −0.71 MJ/m³, to within about 0.03 from the k-points and how they are summed. The order has less symmetry than the crystal, and this is for the domain whose spins are reversed by the shortest step along [011] and kept by that along [110].", "In meV per magnetic atom, the energy along a less that along c is made of −0.060 from spin–orbit coupling in second variation with smearing, −0.001 from removing the smearing and −0.044 from the dipolar fields between the atoms (without a sample's shape). Half the change in each element's spin–orbit energy is Fe −0.073, V +0.006, Ge +0.007. That splits what two elements cause together equally between them, and would add up to the first part if second order were exact.", "Orbital moments are means over a site's atoms, projected on orthogonalised (Löwdin) atomic orbitals, in second variation, and positive where parallel to the atom's spin.", "The dipolar part is summed over the spin density of the run without spin–orbit coupling. It leaves out each atom's field on itself, taking an atom to be all the points that lie nearest to it. With touching spheres as the atoms, it would be −0.042 meV per magnetic atom, in place of −0.044.", "In its projected form, r²SCAN sees the spin density only along the direction that is being tested, so a tilt of the spins away from that direction has no exchange field.", "The finest k-mesh has 4,536 points. The directions' energies are summed on it by tetrahedra, which have no smearing but converge more slowly with the k-mesh. The density, the spin and orbital moments and the elements' shares have a Gaussian smearing of 0.1 eV. The PAW data and the cutoff, of 561 eV, are the defaults of the DFT code.", "The remaining notes are on the crystal's structure and ground state.", "In its magnetic order, a distortion strains the crystal by up to 2.6%, which is averaged out in the structure that is given."]}, "run_times": {"this_property": ["r²SCAN single point (8 atoms, 567 k-points, spin-polarised): 22 s on 4 vCPUs (Intel Xeon).", "NumPy and SciPy, dipolar sum over the spin density: 4 s on 4 vCPUs (Intel Xeon).", "r²SCAN single point with force-theorem magnetic anisotropy, continued from the converged state (8 atoms, 567 k-points, 4,536-point k-mesh for the non-self-consistent bands, spin-polarised): 3.0 min on 4 vCPUs (Intel Xeon).", "Together these used 14 vCPU-minutes."]}}